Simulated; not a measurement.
{"formula": "CsErS2", "space_group": "P6_3/mmc", "property": "barrier to an ion's migration", "of": {"ion": "Cs", "charge": 1, "mechanism": "interstitial", "path": "the easiest"}, "method": {"name": "HSE06 in a supercell, on paths from nudged elastic bands in the learned potential PET-OMat", "program": "Our DFT code, with UPET 0.3.1 and ASE 3.30 for the paths", "known_error": "In our tests on 21 barriers of charged defects in insulators, nearly all of them vacancies, HSE06 missed the measured one by 0.16 eV on average and was too low in 17, where r²SCAN missed by 0.13 eV."}, "notes": ["The barrier is the least energy, above the lowest form of one isolated interstitial, at which the hops that were found join into an endless path. The energy to make the interstitial, its binding to other defects, and zero-point motion are left out.", "The supercell has 72 atoms and repeats every 12.0 Å, with the crystal's lattice held. The interstitial is made by adding Cs⁺, against a uniform background charge, so no polaron goes with it. The lattice is r²SCAN+rVV10's, and HSE06's own could give another barrier. Nothing is added to HSE06 for the dispersion forces that the ground state's method has. The potential has no notion of charge, so its own energies may be those of another charge.", "HSE06 samples the supercell's whole zone with one special k-point.", "Within one search, any second potential only recalculates the energies, with no atom moved, and its figures aren't given here.", "The search follows a limited number of forms and hops, and can miss a lower path.", "Fixed settings of the search for hops, unless a run says otherwise: BFGS relaxes the defect's forms to 0.015 eV/Å or for 150 steps, whichever comes first. Each hop is first relaxed halfway along, in up to 5 of the roomiest ways past the atoms in between. Only hops that may bear on a barrier, and a few more, get a band, by one of those ways. Another way gets one only if its middle lies below that band's top, so a lower way can be missed. A band starts with 5 to 9 images between its ends, and has springs of 1 eV/Å² and the improved tangent. FIRE moves it to 0.3 eV/Å or for 25 steps, and then, with its top image climbing and looser limits for the others, to 0.04 eV/Å or for 80 steps. A band that passes a resting place is split there. A top image that hasn't settled is then moved on its own, by BFGS. A hop is given up if its ends relax to other places, if over 0.12 eV/Å is left on its top image, or if an atom jumps over 2.2 Å between images. In a larger cell BFGS relaxes each form and saddle to 0.01 eV/Å or for 110 steps, with a saddle kept from moving along its unstable mode, or along its band if none is found. It counts as lost there if its fastest atom's distance to one of its 4 nearest neighbours changes by over 0.3 Å. Any band still running 120 minutes into the search is stopped, and so is any relaxation at 180 minutes.", "Fixed settings of the denser bands in PET-OMat: up to 12 hops that still have no saddle, and may decide the easiest path or the barrier that was asked for, get such bands from two starts, and keep the lower. Those have 7 to 35 images between their ends, whatever number the run has set, and springs of 5 eV/Å². FIRE moves them whole for up to 250 steps, and only then do their top images climb, by BFGS. They are given up 220 minutes into the search, and in this potential the search's other two limits on time are 180 minutes longer than usual.", "Fixed settings of DFT's correction of a hop: it takes up to 10 quasi-Newton steps, which start from the potential's force constants and move no atom over 0.2 Å. They end once the next is predicted to change the energy by under 0.02 eV, or 0.06 after the last that is allowed, and that change is added. A saddle whose first forces reach 0.15 eV/Å (rms) is also tested by a step off it, if any step is left. HSE06 takes its own such steps after the semilocal functional's, from that one's geometry and force constants wherever it has settled the cell.", "The remaining notes are on the crystal's structure and ground state.", "Er is calculated as trivalent, with its 4f electrons held in the core, so their moment and levels are left out. Its PAW file is pslibrary's, regenerated with an added f projector that was set by agreement with VASP.", "The gap in r²SCAN+rVV10 is usually too narrow, but the 4f levels that are left out, above all Pr's and Tb's, can really lie inside a wide gap, and make the real one narrower still."], "caution": "Some of these results are doubtful; see the notes after them.", "values": {"barrier_eV": 0.16, "path_crosses_the_crystal": "in the ab plane", "hops_calculated_in_DFT": [{"between": "two like interstitial sites", "atoms_move_by_Å": [2.32, 2.31], "saddle_above_the_lowest_form_eV": 0.16}], "neighbours_of_the_ion_that_moves_farthest": {"at_the_limiting_saddle": "6 S at 3.28 to 3.72 Å, 2 Er at 4.05 Å and 3 Cs at 3.08 to 3.24 Å", "nearest_other_atom_there": "Cs at 4.20 Å", "nearest_S_there_had_they_not_moved": "3.25 to 3.82 Å"}, "by_the_learned_potential_alone": {"barrier_without_size_correction_eV": null, "energies_along_the_limiting_hop_without_size_correction_eV": [0.0, 0.04, 0.06, 0.05, 0.0, 0.18, 0.13, 0.04, 0.0], "limiting_hop_bows_by_Å": 0.0}}, "structure": {"cell": {"a": 4.014, "c": 15.987}, "sites": [["Cs", "2c", "1/3", "2/3", 0.25], ["Er", "2a", 0, 0, 0], ["S", "4f", "1/3", "2/3", 0.5909]], "relaxed_in": "r²SCAN+rVV10", "starting_structure": "a calculated one from the Open Quantum Materials Database"}, "ground_state": {"method": "r²SCAN+rVV10", "program": "our DFT code", "energy_above_hull_meV_per_atom": 0, "magnetic_order_without_4f_moments": "none"}, "notes_on_the_results": {"notes": ["The potential's own figures, the hops' lengths and the neighbours at the saddle come from structures that the learned potential PET-OMat relaxed and DFT didn't. The potential was trained on PBE, and has no notion of charge.", "As the potential relaxes it in this supercell, without DFT, the interstitial is at (0.00, 0.00, 0.25), with 6 S at 3.40 Å, 2 Er at 4.00 Å and 3 Cs at 3.13 Å.", "For the interstitial and the saddle, DFT's energy is that of a structure which the potential relaxed and DFT didn't, since DFT's forces on it were already small.", "The barrier isn't corrected for the strain between the defect and its periodic copies, which is often worth 0.1 eV. The potential's correction, from a cell of 216 atoms (20.0 Å), wasn't applied, since its energies shift there against each other by up to 0.23 eV, which is more than strain would explain, so the cell's size may matter more than usual.", "In the potential, and before any correction for the cell's size, the limiting hop has a resting place on the way, 0.18 eV below the saddle.", "For comparison, r²SCAN+rVV10 by our DFT code puts the limiting saddle 0.17 eV above the same form of the interstitial, in the same supercell, where HSE06 has 0.16. r²SCAN+rVV10's forces were already small for the interstitial and the saddle, which it left as the potential had relaxed them.", "On the interstitial and the saddle as the potential had relaxed them, HSE06 found forces of 0.02 and 0.02 eV/Å (rms), for which the change from relaxing, under 0.02 eV, was only estimated.", "The potential's own barrier has no value, since the top of a hop that may decide the barrier changes from 0.18 to 0.00 eV between supercells of 72 and 216 atoms. Taken as they stand, its energies give 0.18 eV in this supercell."]}, "run_times": {"this_property": ["Our DFT code, HSE06 single point, 3 runs: from 34 s (8 atoms, 50 k-points) to 16 min (73 atoms, 1 k-point, charged cell) on 16 vCPUs, summing to 22 min.", "Our DFT code, r²SCAN+rVV10 single point (8 atoms, 50 k-points): 7 s on 4 vCPUs (Intel Xeon).", "Our DFT code, r²SCAN+rVV10 single point, 2 runs (73 atoms, 1 k-point, charged cell): 11 to 15 s each on 16 vCPUs (AMD EPYC).", "The learned potential PET-OMat, relaxations and nudged elastic bands for an interstitial's hops, then single points of the smaller cell in MACE-MPA-0 (73 atoms, at least 1 path, minima and saddles relaxed again with 217 atoms): 1.7 min on 16 vCPUs (AMD EPYC).", "The learned potential PET-OMat, finite-difference Hessian to precondition DFT's steps, 2 runs (73 atoms): 51 to 54 s each on 4 vCPUs (AMD EPYC).", "Together these used 6.6 vCPU-hours."]}}